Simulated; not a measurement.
{"formula": "YZnF5", "space_group": "C2/c", "property": "Seebeck coefficient against doping and temperature", "of": {"carriers": "electrons"}, "method": {"name": "Boltzmann equation at a constant relaxation time, on HSE06's bands with spin–orbit coupling, as our own script fitted them to its levels and r²SCAN's", "program": "The DFT code and BoltzTraP2 26.3.1", "known_error": "In our only tests with gaps over 1 eV in r²SCAN, on three oxides and TiCoSb, whose gaps reach 2.2 eV, it fell short of all 14 measured coefficients, typically by a third."}, "notes": ["BoltzTraP2 interpolated the bands from 191 k-points that symmetry leaves distinct, and misses further points near the edges by about 1 meV.", "Each mass is that of one parabolic band with as many electrons and the same conductivity or Seebeck coefficient.", "The values without an axis are for grains of all orientations side by side. In so low a symmetry the axes are the conductivity's principal ones, which are found anew at each doping and temperature.", "While one sign of carrier conducts, the coefficient depends on how the relaxation time changes with energy, and not on its length. The second set of values has scattering in proportion to the density of states, which in doped crystals missed measurements by more, nearly always falling short, and sometimes had the wrong sign.", "The highest power factor is sought among the dopings of 10¹⁷ to 10²¹ per cm³ that give the coefficient the carriers' own sign, and leave the Fermi level within 0.5 eV of the gap.", "Doping only moves the Fermi level in the static crystal's bands, which is crude at 10²¹ per cm³. Phonon drag and polarons are left out, and whether the crystal can be so doped or so heated isn't calculated.", "The remaining notes are on the crystal's structure and ground state.", "The gap of a halide in r²SCAN is typically 25 to 35% too narrow, by our tests."], "caution": "Some of these results are doubtful; see the notes after them.", "structure": {"cell": {"a": 8.953, "b": 6.641, "c": 7.505, "beta": 114.47}, "sites": [["Y", "4e", 0, 0.4451, 0.25], ["Zn", "4a", 0, 0, 0], ["F", "4e", 0, 0.1073, 0.25], ["F", "8f", 0.0108, 0.3134, 0.9648], ["F", "8f", 0.2391, 0.0275, 0.6247]], "relaxed_in": "r²SCAN", "starting_structure": "a calculated one from the Alexandria database"}, "values": {"net_doping_per_cm3": [1e+18, 1e+19, 1e+20, 1e+21], "seebeck_coefficient_microvolt_per_K": {"300 K": [-422, -230, -77, null], "600 K": [-512, -316, -137, null], "900 K": [-565, -368, -181, null]}, "seebeck_coefficient_with_scattering_by_density_of_states_microvolt_per_K": {"300 K": [-372, -186, -53, null], "600 K": [-464, -270, -101, null], "900 K": [-516, -320, -138, null]}, "seebeck_coefficient_by_axis_microvolt_per_K": {"best conducting": {"300 K": [-422, -229, -77, null], "600 K": [-511, -315, -136, null], "900 K": [-563, -366, -179, null]}, "second": {"300 K": [-422, -230, -78, null], "600 K": [-512, -316, -138, null], "900 K": [-566, -369, -182, null]}, "third": {"300 K": [-422, -230, -78, null], "600 K": [-512, -316, -138, null], "900 K": [-565, -368, -181, null]}}, "conductivity_over_relaxation_time_1e18_per_ohm_m_s": {"300 K": [0.049, 0.48, 4.7, null], "600 K": [0.048, 0.48, 4.7, null], "900 K": [0.047, 0.47, 4.6, null]}, "conductivity_over_relaxation_time_by_axis_1e18_per_ohm_m_s": {"best conducting": {"300 K": [0.05, 0.5, 4.8, null], "600 K": [0.049, 0.49, 4.7, null], "900 K": [0.047, 0.47, 4.6, null]}, "second": {"300 K": [0.048, 0.48, 4.7, null], "600 K": [0.047, 0.47, 4.6, null], "900 K": [0.046, 0.46, 4.6, null]}, "third": {"300 K": [0.048, 0.48, 4.7, null], "600 K": [0.047, 0.47, 4.6, null], "900 K": [0.046, 0.46, 4.6, null]}}, "fermi_level_above_the_conduction_band_bottom_eV": {"300 K": [-0.06, 0.01, 0.13, null], "600 K": [-0.18, -0.05, 0.11, null], "900 K": [-0.31, -0.13, 0.09, null]}, "conductivity_mass_in_electron_masses": {"300 K": [0.58, 0.58, 0.59, null], "600 K": [0.59, 0.59, 0.6, null], "900 K": [0.6, 0.6, 0.61, null]}, "seebeck_mass_in_electron_masses": {"300 K": [0.57, 0.57, 0.58, null], "600 K": [0.58, 0.58, 0.58, null], "900 K": [0.58, 0.58, 0.58, null]}, "highest_power_factor_over_relaxation_time_1e10_W_per_m_K2_s": {"300 K": 3.2, "600 K": 8.8, "900 K": 16}, "doping_at_that_power_factor_per_cm3": {"300 K": 4e+19, "600 K": 1e+20, "900 K": 2e+20}, "seebeck_coefficient_at_that_power_factor_microvolt_per_K": {"300 K": -129, "600 K": -132, "900 K": -135}, "gap_of_these_bands_eV": 7.7}, "ground_state": {"method": "r²SCAN", "program": "dft", "energy_above_hull_meV_per_atom": 65, "magnetic_order": "none"}, "notes_on_the_results": {"notes": ["The bands are r²SCAN's, corrected by a fit to HSE06's own levels at 39 k-points. Near the edges the fit misses a point that is left out of it by about 4 meV, on average.", "The bands have a gap of 7.70 eV, against a gap of 5.92 eV in r²SCAN with spin–orbit coupling.", "Within 0.3 eV of their bottom, the conduction bands have minima at Γ (one valley).", "A null Seebeck coefficient at one doping is where the Fermi level would lie over 0.5 eV beyond the gap, which wasn't calculated."]}, "run_times": {"this_property": ["r²SCAN+SOC single point with band energies, 5 runs (14 atoms, 48 k-points): from 5 s (bands at 8 k-points) to 15 s (bands at 70 k-points) on 16 vCPUs (AMD EPYC), summing to 50 s.", "Gaussian-process model of a hybrid's correction to the bands, 3 runs: 1 to 2 s each on 4 vCPUs (AMD EPYC), summing to 4 s.", "HSE06+SOC single point with band energies, 2 runs (14 atoms, 18 k-points, light settings): 70 s (bands at 18 k-points) and 1.7 min (bands at 13 k-points) on 16 vCPUs.", "BoltzTraP2, band interpolation and Boltzmann transport (14 atoms, 5 bands, 191 irreducible k-points): 4 s on 4 vCPUs (AMD EPYC).", "BoltzTraP2, band interpolation and search for valleys (14 atoms, 5 bands, 191 irreducible k-points): 2 s on 4 vCPUs (AMD EPYC).", "Together these used 60 vCPU-minutes."]}}